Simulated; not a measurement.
{"formula": "Cu4TeSe2S", "space_group": "I-4", "property": "optical response and colour of a metal", "method": {"name": "r²SCAN", "program": "dft", "known_error": "In our tests on 21 metals, its reflectance near 633 nm missed the measured one by 4 percentage points in the median, but by 19 to 28 in copper, TiN and AuAl₂, and in an earlier test by 38 in VN."}, "notes": ["The spectrum is that of independent particles, without local fields or spin–orbit coupling. The free electrons' damping isn't calculated, but taken as 0.1 eV. The transitions between bands are smeared by 0.1 eV, and their lifetimes, which would smooth peaks and dips, are left out.", "A reflectance is a flat surface's at normal incidence, and the colour is that of its mirror reflection in daylight. They and ε are means over polarisations. The film is free-standing and has that mean ε, and the sunlight is AM1.5G. The sphere is far smaller than the wavelength, and a value for a range is a mean over photon energy. The dip is the lowest clear local minimum from 390 to 750 nm, and its place is only rough.", "r²SCAN puts the filled d bands of Cu too high, so any transitions from them begin too low, in a true metal by some tenths of an eV.", "The lowest plasmon is taken as the first energy at which ε₁ rises through zero with an ε₂ under 2, or under 5 if that zero is sharp. The strongest peak of energy loss can lie far higher."], "caution": "Some of these results are doubtful; see the notes after them.", "values": {"unscreened_plasma_energy_of_free_electrons_eV": 4.17, "least_unscreened_plasma_energy_over_polarisations_eV": 4.03, "polarisation_of_plasmon_and_onset": "none, as they are those of the mean ε", "lowest_plasmon_eV": 2.5, "interband_onset_eV": null, "width_of_clear_window_above_plasmon_eV": 0.04, "reflectance_percent": {"450 nm": 18, "550 nm": 77, "633 nm": 84, "650 nm": 85}, "permittivity_at_633_nm": {"ε1": -5.9, "ε2": 1.5}, "dip_in_reflectance": {"wavelength_nm": 480, "reflectance_percent": 9}, "interband_ε2": {"0.5 eV": 69, "0.75 eV": 34, "1 eV": 11, "1.25 eV": 5.3, "1.5 eV": 2.9, "2 eV": 1.2, "3 eV": 2.2, "5 eV": 3.0}, "plasmonic_quality_−ε1/ε2_at_633_nm": 3.9, "colour_CIELAB": {"L*": 87, "a*": -3, "b*": 67, "C*": 67}, "sunlight_absorbed_by_an_opaque_piece_percent": 28, "daylight_through_a_10_nm_film_percent": 86, "width_of_hyperbolic_range_eV": 0.0, "absorption_of_a_small_sphere_in_water_um2_per_um3": {"400 to 700 nm": 57, "700 to 1350 nm": 3.6}, "mean_interband_ε2_from_800_to_2500_nm": 20}, "structure": {"cell": {"a": 5.45, "c": 10.995}, "sites": [["Cu", "8g", 0.2256, 0.2465, 0.6369], ["Te", "2a", 0, 0, 0], ["Se", "2b", 0, 0, 0.5], ["Se", "2c", 0, 0.5, 0.25], ["S", "2d", 0, 0.5, 0.75]], "relaxed_in": "r²SCAN", "starting_structure": "a calculated one from the Alexandria database"}, "ground_state": {"method": "r²SCAN", "program": "dft", "energy_above_hull_meV_per_atom": 17, "magnetic_order": "none"}, "notes_on_the_results": {"notes": ["The free electrons' plasma energy is 4.17 eV (4.2 across c and 4.0 along c). With the transitions between bands, the lowest plasmon lies at 2.50 eV, where the mean ε₁ rises through zero and ε₂, with the free electrons' part, is 0.88. By axis, the lowest plasmons are: 2.50 eV across c and 2.51 eV along c.", "Up to 8 eV, the mean ε₂ of the transitions between bands has local peaks of 2.6 at 2.8 eV and 9.2 at 5.8 eV. It is already over 1 at 0.3 eV, the lowest energy that is looked at, so no onset is given. But it falls under 1 higher up. Counting only energies below 5 eV, it stays there longest from 2.07 eV, and that stretch ends at 2.54 eV. It stays under 1 from the plasmon up to 2.54 eV, which is a clear window of 0.04 eV, less than the transitions are smeared by.", "Between 0.5 and 5 eV, a small sphere of it in water absorbs with its most prominent peak at 2.18 eV, where its cross-section for each volume is 254 μm² per μm³ and ε is −3.5 + 0.87i. The sphere's plasmon needs ε₁ near −3.5 and a small ε₂.", "From 6.18 eV to 6.43 eV, ε₁ is negative for one polarisation and positive for another, and that is the widest of several such stretches. But to count as hyperbolic it has to be larger in size than ε₂ in both, and no such range is 0.05 eV wide. Within that stretch it comes nearest at 6.28 eV, where ε is −0.26 + 7.1i across c and 0.55 + 7.1i along c."]}, "run_times": {"this_property": ["r²SCAN single point with independent-particle optics (8 atoms, 432 k-points, 114 bands, k·p interpolation between the k-points): 94 s on 4 vCPUs (AMD EPYC)."]}}